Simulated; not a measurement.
{"formula": "Re2C", "space_group": "P6_3/mmc", "property": "the elastic constants, and the bulk, shear and Young's moduli", "method": {"name": "small strains, starting from the crystal as relaxed in RPBE", "program": "our DFT code", "run_in": "RPBE", "as_run": ["Our DFT code strained the relaxed crystal, in RPBE."], "in_general": "The cell is strained slightly along each independent direction, its atoms are relaxed, and the elastic constants are read from the stresses, in the ground state's own method and magnetic order. The moduli are Hill's means for a dense polycrystal at 0 K. They say how a perfect crystal gives at first, and nothing of when it yields or breaks. Our DFT code, VASP or ABINIT gives the forces and stresses, and our own scripts fit the constants to them. Outside our DFT code they also relax the atoms, and they correct VASP's stress for its cutoff."}, "notes": ["Our DFT code strained the relaxed crystal, in RPBE."], "values": {"bulk_modulus_in_GPa": 389, "shear_modulus_in_GPa": 259, "Young's_modulus_in_GPa": 636}, "structure": {"cell": {"a": 2.868, "c": 9.929}, "sites": [["Re", "4f", "1/3", "2/3", 0.6085], ["C", "2c", "1/3", "2/3", 0.25]], "relaxed_in": "RPBE", "starting_structure": "a calculated one from the Materials Project"}, "notes_on_the_results": {"notes": ["Elastic constants in GPa (atoms relaxed under strains of about 2%, x along a and y in the plane of a and b): C₁₁ = 705, C₁₂ = 213, C₁₃ = 193, C₃₃ = 910, C₄₄ = 243.", "A polycrystal, by Hill's mean: bulk modulus 389 GPa, shear modulus 259 GPa, Young's modulus 636 GPa, Poisson's ratio 0.23."]}, "run_times": {"this_calculation": ["Our DFT code, RPBE relaxation in a fixed cell for the elastic constants, 4 runs (6 atoms, 4,032 k-points): from 6 s (3 steps) to 36 s (4 steps) on 16 vCPUs, summing to 74 s."]}}